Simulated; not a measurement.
{"formula": "Sc6Ru5Au", "space_group": "Immm", "property": "Bader charges", "method": {"name": "r²SCAN, with Bader's analysis of the density", "program": "our DFT code", "known_error": "In our tests on over 100 crystals, our DFT code's and VASP's mean charges of an element differed by 0.01 e in the median, and by about 0.3 e at most, in perchlorates, where our DFT code's match a calculation with all the electrons."}, "notes": ["Sites are numbered by element in the order of the structure's list, and are given only where an element's atoms differ by 0.05 e or more.", "A Bader charge is not an oxidation state: in a salt it's usually smaller, and in an alloy it also counts how the atoms share the space.", "Our own script averages the atoms' charges, and gives any maximum of the density on a bond between two like atoms of a non-metal or metalloid to those atoms.", "Electrons between the atoms, as in an electride, count as an atom's unless the density has a maximum there.", "The values leave out spin–orbit coupling."], "structure": {"cell": {"a": 4.556, "b": 6.456, "c": 13.604}, "sites": [["Sc", "4g", 0, 0.2372, 0], ["Sc", "8l", 0, 0.2566, 0.3287], ["Ru", "2b", 0, 0.5, 0.5], ["Ru", "4i", 0, 0, 0.167], ["Ru", "4j", 0.5, 0, 0.3356], ["Au", "2c", 0.5, 0.5, 0]], "relaxed_in": "r²SCAN", "starting_structure": "a calculated one from the Alexandria database"}, "values": {"mean_charges_e": {"Sc": 1.51, "Ru": -1.49, "Au": -1.58}, "charges_of_unlike_sites_e": {"Ru1": -1.46, "Ru2": -1.56, "Ru3": -1.45}, "mean_basin_volumes_Å3": {"Sc": 10.1, "Ru": 22.9, "Au": 25.0}}, "ground_state": {"method": "r²SCAN", "program": "our DFT code", "energy_above_hull_meV_per_atom": 0, "magnetic_order": "none"}, "run_times": {"this_property": ["Our DFT code, r²SCAN single point with Bader charges (12 atoms, 480 k-points): 12 s on 16 vCPUs (AMD EPYC)."]}}